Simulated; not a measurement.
{"formula": "SnSi2Te6", "space_group": "C2/c", "property": "band gap", "method": {"name": "HSE06, without phonons or spin–orbit coupling, but for the values that name the coupling", "program": "dft", "known_error": "In our tests on 27 semiconductors to which it gave under 1 eV, HSE06 missed the measured gap by 0.2 eV on average."}, "notes": ["HSE06's band edges were sought on its k-mesh, at points where the ground state's bands lie at or near their edges, and where its own levels pointed to a narrower gap. So a place that symmetry doesn't fix is usually taken from those bands, and is only rough.", "The change that spin–orbit coupling makes to the gap is from HSE06 made self-consistent with it.", "Coordinates of k are in the reciprocal axes of the conventional cell."], "values": {"band_gap_eV": 0.6, "gap_type": "indirect", "valence_top_at": "near k = (0.39, 0, 0.12)", "conduction_bottom_at": "near k = (0.4, 0, −0.4)", "least_direct_gap_eV": 0.89, "least_direct_gap_at": "near k = (0.41, 0.14, −0.31)", "band_gap_with_spin_orbit_eV": 0.59, "least_direct_gap_with_spin_orbit_eV": 0.86}, "structure": {"cell": {"a": 13.295, "b": 12.518, "c": 7.214, "beta": 104.18}, "sites": [["Sn", "4e", 0, 0.128, 0.25], ["Si", "8f", 0.193, 0.441, 0.2227], ["Te", "8f", 0.1131, 0.0662, 0.6714], ["Te", "8f", 0.1253, 0.3941, 0.5152], ["Te", "8f", 0.146, 0.2782, 0.003]], "relaxed_in": "r²SCAN+rVV10", "starting_structure": "a calculated one from the Alexandria database"}, "ground_state": {"method": "r²SCAN+rVV10", "program": "dft", "energy_above_hull_meV_per_atom": 102, "band_gap_eV": 0.28, "band_gap_with_spin_orbit_eV": 0.28, "magnetic_order": "none"}, "run_times": {"this_property": ["HSE06 single point with band energies, 3 runs (18 atoms, 36 k-points): from 43 s (bands at 10 k-points) to 72 s (bands at 15 k-points) on 32 vCPUs (Intel Xeon), summing to 2.9 min.", "HSE06 single point with band energies (18 atoms, 9 k-points, bands at 3 k-points): 46 s on 16 vCPUs (Intel Xeon).", "HSE06+SOC single point with band energies (18 atoms, 9 k-points, bands at 3 k-points): 3.3 min on 32 vCPUs (Intel Xeon).", "Together these used 3.5 vCPU-hours."]}}